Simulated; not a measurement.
{"formula": "SrLaMgRuO6", "space_group": "Pc", "property": "magnetic ground state among collinear orders", "method": {"name": "r²SCAN", "program": "dft", "known_error": "On insulators without a U in our tests, it told rightly whether a magnet has a net moment or is an antiferromagnet in 124 of 135, missed measured ordered moments by 0.4 μB on average, and gave an order to 9 of 22 that really have none. Its competing phases and elements may have used one too. Put on one zero, their energies agreed within 0.13 meV per atom in nine of ten, but about one magnetic run in fifty ended in another state."}, "notes": ["The moments are spins alone, and a site's is that within a sphere whose radius is about 0.4 of its atom's shortest bond. That holds only a third to three quarters of a 4d or 5d ion's spin.", "A label such as O1 counts that element's sites, in the structure's order."], "caution": "Some of these results are doubtful; see the notes after them.", "structure": {"cell": {"a": 5.578, "b": 5.581, "c": 9.638, "beta": 125.26}, "sites": [["Sr", "2a", 0, 0.2258, 0], ["La", "2a", 0.4902, 0.2804, 0.5006], ["Mg", "2a", 0.7459, 0.2472, 0.2502], ["Ru", "2a", 0.2462, 0.2494, 0.75], ["O", "2a", 0.0103, 0.4689, 0.7818], ["O", "2a", 0.0745, 0.0278, 0.2865], ["O", "2a", 0.4304, 0.4816, 0.2159], ["O", "2a", 0.485, 0.0398, 0.713], ["O", "2a", 0.5471, 0.2641, 0.9928], ["O", "2a", 0.9294, 0.2413, 0.5064]], "relaxed_in": "r²SCAN", "starting_structure": "a calculated one from the Materials Project"}, "values": {"magnetic_order": "antiferromagnetic", "kind_of_order_is_decided_in_this_method": true, "net_moment_μB_per_formula_unit": 0.0, "site_moments_μB": {"Ru": [1.54, -1.54], "O1": [0.12, -0.12], "O2": [0.11, -0.11], "O3": [0.11, -0.11], "O4": [0.12, -0.12], "O5": [0.13, -0.13], "O6": [0.11, -0.11]}, "list_of_orders": [{"order": "the ground state's order (spins opposed in 2/3 of the Ru–Ru pairs at 5.57 Å)", "energy_meV_per_magnetic_atom": -30}, {"order": "spins opposed in half of the Ru–Ru pairs at 5.57 Å", "energy_meV_per_magnetic_atom": -25}, {"order": "spins opposed in 1/3 of the Ru–Ru pairs at 5.57 Å", "energy_meV_per_magnetic_atom": -14.4}, {"order": "parallel spins", "energy_meV_per_magnetic_atom": 0}]}, "ground_state": {"method": "r²SCAN", "program": "dft", "energy_above_hull_meV_per_atom": 0}, "notes_on_the_results": {"notes": ["By their coarse meshes of k-points, the list's energies can be several meV off.", "Spins are opposed in 2/3 of the Ru–Ru pairs at 5.57 Å and in all at 7.87 Å. The spins form (110) layers 1.8 Å apart, two up and two down.", "This is the lowest state found from 13 collinear starts. The list's distances and energies, per Ru, are from rougher runs with fewer k-points, on the structure relaxed from parallel spins. With the full k-points, and relaxed only where that promised a gain, this state lies 30 meV per Ru below parallel spins. Relaxing this order promised next to no gain, so its structure is the one to which the parallel start relaxed. The list leaves out further states, from −18.8 up.", "Without a U, the gap in r²SCAN of a compound with moments on an open d shell can be several times too narrow.", "The ground state leaves out spin–orbit coupling, which is strong on Ru, and can change or remove the moments, and with them the order and any gap."]}}